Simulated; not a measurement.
{"series": "Ions by the loss of Cl from WFClₙ, in the gas", "what_changes": "the number of Cl ligands, n", "about": "These values are gathered from the members' own records, and the series may have further members that aren't given here. A pair of members is compared in the methods that have both. The methods disagree on it if two put it in opposite orders, each by more than any stated margin, and it's otherwise too close to tell if one is within that margin. Signs are counted likewise. A percentage is null where the mean size is within the margin. Agreement between methods doesn't show that they're right.", "quantities": [{"quantity": "the threshold at 0 K of dissociative attachment, with the electron on what is lost, in eV", "methods_and_checks": ["A threshold is the least energy that an electron has to bring for the parts at rest, with no barrier or resonance calculated, and a negative one means that the step gives out energy. Single points in PySCF, in a triple-zeta basis with diffuse functions (quadruple zeta for CCSD(T)), on ωB97X-D3(BJ) structures, with a shared spin–orbit shift and, unless the value is vertical, zero-point energy. A member may never have been made. Each ion has the lowest form that any start reached. Other isomers weren't searched for, and may lie lower. Thresholds of attachment aren't checked against measurements."], "members": [{"member": "e⁻ + WFCl → WF + Cl⁻", "note": "The methods disagree on the spin of WFCl: the quintet is lower in PBE0-D3(BJ) and r²SCAN-D4, by up to 0.44 eV. The relaxed WFCl is taken as the triplet in every method. The methods disagree on the spin of WFCl: the singlet is lower in r²SCAN-D4, by up to 0.13 eV. The relaxed WFCl is taken as the triplet in every method. Its own record has more doubts.", "ωB97M-V": 1.48, "PBE0-D3(BJ)": 1.05, "r²SCAN-D4": 0.91, "B2GP-PLYP-D3(BJ)": 1.5, "CCSD(T)": 1.3}, {"member": "e⁻ + WFCl2 → WFCl + Cl⁻", "note": "The methods disagree on the spin of WFCl: the quintet is lower in PBE0-D3(BJ) and r²SCAN-D4, by up to 0.44 eV. The relaxed WFCl is taken as the triplet in every method. The methods disagree on the spin of WFCl: the singlet is lower in r²SCAN-D4, by up to 0.13 eV. The relaxed WFCl is taken as the triplet in every method. Its own record has more doubts.", "ωB97M-V": 0.48, "PBE0-D3(BJ)": 0.95, "r²SCAN-D4": 1.13, "B2GP-PLYP-D3(BJ)": 0.68, "CCSD(T)": 0.62}, {"member": "e⁻ + WFCl3 → WFCl2 + Cl⁻", "ωB97M-V": 0.2, "PBE0-D3(BJ)": 0.28, "r²SCAN-D4": 0.39, "B2GP-PLYP-D3(BJ)": 0.34, "CCSD(T)": 0.17}, {"member": "e⁻ + WFCl4 → WFCl3 + Cl⁻", "ωB97M-V": -0.63, "PBE0-D3(BJ)": -0.44, "r²SCAN-D4": -0.3, "B2GP-PLYP-D3(BJ)": -0.36, "CCSD(T)": -0.5}, {"member": "e⁻ + WFCl5 → WFCl4 + Cl⁻", "ωB97M-V": -1.6, "PBE0-D3(BJ)": -1.25, "r²SCAN-D4": -1.0, "B2GP-PLYP-D3(BJ)": -1.11, "CCSD(T)": -1.35}], "agreement": {"margin": 0.05, "all methods": {"on_each_member's_sign": {"agree": 5, "disagree": 0}, "on_each_pair's_order": {"agree": 9, "disagree": 1}}, "PBE0-D3(BJ) against ωB97M-V": {"on_each_member's_sign": {"agree": 5, "disagree": 0}, "on_each_pair's_order": {"agree": 10, "disagree": 0}, "mean_difference": 0.132, "mean_absolute_difference_as_percent_of_the_mean_size": 34.6, "mean_absolute_difference_in_changes_between_members_as_percent_of_their_mean_size": 28.5}, "r²SCAN-D4 against ωB97M-V": {"on_each_member's_sign": {"agree": 5, "disagree": 0}, "on_each_pair's_order": {"agree": 9, "disagree": 1}, "mean_difference": 0.24, "mean_absolute_difference_as_percent_of_the_mean_size": 53.3, "mean_absolute_difference_in_changes_between_members_as_percent_of_their_mean_size": 39.2}, "B2GP-PLYP-D3(BJ) against ωB97M-V": {"on_each_member's_sign": {"agree": 5, "disagree": 0}, "on_each_pair's_order": {"agree": 10, "disagree": 0}, "mean_difference": 0.224, "mean_absolute_difference_as_percent_of_the_mean_size": 25.5, "mean_absolute_difference_in_changes_between_members_as_percent_of_their_mean_size": 14.7}, "CCSD(T) against ωB97M-V": {"on_each_member's_sign": {"agree": 5, "disagree": 0}, "on_each_pair's_order": {"agree": 10, "disagree": 0}, "mean_difference": 0.062, "mean_absolute_difference_as_percent_of_the_mean_size": 16.6, "mean_absolute_difference_in_changes_between_members_as_percent_of_their_mean_size": 14.2}}}, {"quantity": "the threshold at 0 K of dissociative ionisation, in eV", "methods_and_checks": ["A threshold is the least energy that an electron has to bring for the parts at rest, with no barrier or resonance calculated, and a negative one means that the step gives out energy. Single points in PySCF, in a triple-zeta basis with diffuse functions (quadruple zeta for CCSD(T)), on ωB97X-D3(BJ) structures, with a shared spin–orbit shift and, unless the value is vertical, zero-point energy. A member may never have been made. Each ion has the lowest form that any start reached. Other isomers weren't searched for, and may lie lower. The check that follows covers only the members that are marked as within it. On 16 measured thresholds of dissociative ionisation (of halomethanes, three hydrides and three carbonyls), ωB97M-V is off by a mean of 0.25 eV (2.1%), which passes the limit of 3% that was set beforehand, as do its trends."], "members": [{"member": "e⁻ + WFCl → WF⁺ + Cl + 2 e⁻", "note": "The methods disagree on the spin of WFCl: the quintet is lower in PBE0-D3(BJ) and r²SCAN-D4, by up to 0.44 eV. The relaxed WFCl is taken as the triplet in every method. The methods disagree on the spin of WFCl: the singlet is lower in r²SCAN-D4, by up to 0.13 eV. The relaxed WFCl is taken as the triplet in every method.", "ωB97M-V": 13.03, "PBE0-D3(BJ)": 12.66, "r²SCAN-D4": 12.57, "B2GP-PLYP-D3(BJ)": 12.93, "CCSD(T)": 12.82}, {"member": "e⁻ + WFCl2 → WFCl⁺ + Cl + 2 e⁻", "ωB97M-V": 12.55, "PBE0-D3(BJ)": 12.53, "r²SCAN-D4": 12.52, "B2GP-PLYP-D3(BJ)": 12.48, "CCSD(T)": 12.42}, {"member": "e⁻ + WFCl3 → WFCl2⁺ + Cl + 2 e⁻", "note": "The singlet of WFCl2⁺ lies too close to its triplet to be sure of its spin.", "ωB97M-V": 12.12, "PBE0-D3(BJ)": 12.08, "r²SCAN-D4": 12.09, "B2GP-PLYP-D3(BJ)": 12.06, "CCSD(T)": 12.02}, {"member": "e⁻ + WFCl4 → WFCl3⁺ + Cl + 2 e⁻", "ωB97M-V": 11.27, "PBE0-D3(BJ)": 11.25, "r²SCAN-D4": 11.28, "B2GP-PLYP-D3(BJ)": 11.23, "CCSD(T)": 11.23}, {"member": "e⁻ + WFCl5 → WFCl4⁺ + Cl + 2 e⁻", "ωB97M-V": 10.82, "PBE0-D3(BJ)": 10.87, "r²SCAN-D4": 10.94, "B2GP-PLYP-D3(BJ)": 10.86, "CCSD(T)": 10.83}], "agreement": {"margin": 0.05, "all methods": {"on_each_member's_sign": {"agree": 5, "disagree": 0}, "on_each_pair's_order": {"agree": 9, "disagree": 0, "too_close_to_tell": 1}}, "PBE0-D3(BJ) against ωB97M-V": {"on_each_member's_sign": {"agree": 5, "disagree": 0}, "on_each_pair's_order": {"agree": 10, "disagree": 0}, "mean_difference": -0.08, "mean_absolute_difference_as_percent_of_the_mean_size": 0.8, "mean_absolute_difference_in_changes_between_members_as_percent_of_their_mean_size": 15.1}, "r²SCAN-D4 against ωB97M-V": {"on_each_member's_sign": {"agree": 5, "disagree": 0}, "on_each_pair's_order": {"agree": 9, "disagree": 0, "too_close_to_tell": 1}, "mean_difference": -0.078, "mean_absolute_difference_as_percent_of_the_mean_size": 1.1, "mean_absolute_difference_in_changes_between_members_as_percent_of_their_mean_size": 21.1}, "B2GP-PLYP-D3(BJ) against ωB97M-V": {"on_each_member's_sign": {"agree": 5, "disagree": 0}, "on_each_pair's_order": {"agree": 10, "disagree": 0}, "mean_difference": -0.046, "mean_absolute_difference_as_percent_of_the_mean_size": 0.5, "mean_absolute_difference_in_changes_between_members_as_percent_of_their_mean_size": 5.4}, "CCSD(T) against ωB97M-V": {"on_each_member's_sign": {"agree": 5, "disagree": 0}, "on_each_pair's_order": {"agree": 10, "disagree": 0}, "mean_difference": -0.094, "mean_absolute_difference_as_percent_of_the_mean_size": 0.8, "mean_absolute_difference_in_changes_between_members_as_percent_of_their_mean_size": 9.3}}}, {"quantity": "the threshold at 0 K of dissociative attachment, with the electron on what remains, in eV", "methods_and_checks": ["A threshold is the least energy that an electron has to bring for the parts at rest, with no barrier or resonance calculated, and a negative one means that the step gives out energy. Single points in PySCF, in a triple-zeta basis with diffuse functions (quadruple zeta for CCSD(T)), on ωB97X-D3(BJ) structures, with a shared spin–orbit shift and, unless the value is vertical, zero-point energy. A member may never have been made. Each ion has the lowest form that any start reached. Other isomers weren't searched for, and may lie lower. Thresholds of attachment aren't checked against measurements."], "members": [{"member": "e⁻ + WFCl → WF⁻ + Cl", "note": "The methods disagree on the spin of WFCl: the quintet is lower in PBE0-D3(BJ) and r²SCAN-D4, by up to 0.44 eV. The relaxed WFCl is taken as the triplet in every method. The methods disagree on the spin of WFCl: the singlet is lower in r²SCAN-D4, by up to 0.13 eV. The relaxed WFCl is taken as the triplet in every method.", "ωB97M-V": 3.7, "PBE0-D3(BJ)": 3.53, "r²SCAN-D4": 3.5, "B2GP-PLYP-D3(BJ)": 3.76, "CCSD(T)": 3.48}, {"member": "e⁻ + WFCl2 → WFCl⁻ + Cl", "note": "The methods disagree on the spin of WFCl⁻: the sextet is lower in r²SCAN-D4, by up to 0.02 eV. The relaxed WFCl⁻ is taken as the quartet in every method.", "ωB97M-V": 2.53, "PBE0-D3(BJ)": 2.84, "r²SCAN-D4": 3.06, "B2GP-PLYP-D3(BJ)": 2.65, "CCSD(T)": 2.5}, {"member": "e⁻ + WFCl3 → WFCl2⁻ + Cl", "note": "The triplet of WFCl2⁻ lies too close to its quintet to be sure of its spin.", "ωB97M-V": 2.3, "PBE0-D3(BJ)": 2.34, "r²SCAN-D4": 2.54, "B2GP-PLYP-D3(BJ)": 2.43, "CCSD(T)": 2.18}, {"member": "e⁻ + WFCl4 → WFCl3⁻ + Cl", "ωB97M-V": 0.65, "PBE0-D3(BJ)": 0.89, "r²SCAN-D4": 1.18, "B2GP-PLYP-D3(BJ)": 0.98, "CCSD(T)": 0.68}, {"member": "e⁻ + WFCl5 → WFCl4⁻ + Cl", "note": "CCSD(T) is unsure, since its triples move it by 0.88 eV for this value.", "ωB97M-V": -1.39, "PBE0-D3(BJ)": -0.84, "r²SCAN-D4": -0.35, "B2GP-PLYP-D3(BJ)": -0.72, "CCSD(T)": -1.11}], "agreement": {"margin": 0.05, "all methods": {"on_each_member's_sign": {"agree": 5, "disagree": 0}, "on_each_pair's_order": {"agree": 10, "disagree": 0}}, "PBE0-D3(BJ) against ωB97M-V": {"on_each_member's_sign": {"agree": 5, "disagree": 0}, "on_each_pair's_order": {"agree": 10, "disagree": 0}, "mean_difference": 0.194, "mean_absolute_difference_as_percent_of_the_mean_size": 12.4, "mean_absolute_difference_in_changes_between_members_as_percent_of_their_mean_size": 14.2}, "r²SCAN-D4 against ωB97M-V": {"on_each_member's_sign": {"agree": 5, "disagree": 0}, "on_each_pair's_order": {"agree": 10, "disagree": 0}, "mean_difference": 0.428, "mean_absolute_difference_as_percent_of_the_mean_size": 24.0, "mean_absolute_difference_in_changes_between_members_as_percent_of_their_mean_size": 23.0}, "B2GP-PLYP-D3(BJ) against ωB97M-V": {"on_each_member's_sign": {"agree": 5, "disagree": 0}, "on_each_pair's_order": {"agree": 10, "disagree": 0}, "mean_difference": 0.262, "mean_absolute_difference_as_percent_of_the_mean_size": 12.4, "mean_absolute_difference_in_changes_between_members_as_percent_of_their_mean_size": 11.9}, "CCSD(T) against ωB97M-V": {"on_each_member's_sign": {"agree": 5, "disagree": 0}, "on_each_pair's_order": {"agree": 10, "disagree": 0}, "mean_difference": -0.012, "mean_absolute_difference_as_percent_of_the_mean_size": 6.4, "mean_absolute_difference_in_changes_between_members_as_percent_of_their_mean_size": 9.5}}}]}